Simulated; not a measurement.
{"formula": "NiPd14Ga", "space_group": "Amm2", "property": "magnetic ground state among collinear orders", "method": {"name": "r²SCAN", "program": "dft", "known_error": "On metals of V to Ni other than oxides and halides in our tests, it told rightly whether a magnet has a net moment or is an antiferromagnet in 82 of 96, made strong magnets' net moments 14% too large on average, and gave moments to 13 of 22 that have no magnetic order. Its competing phases and elements may have used any of our builds. Put on one zero, their energies agreed within 0.13 meV per atom in nine of ten, but about one magnetic run in fifty ended in another state."}, "notes": ["The moments are spins alone, and a site's is that within a sphere whose radius is about 0.4 of its atom's shortest bond.", "A label such as Pd1 counts that element's sites, in the structure's order.", "Moments that are too large can reverse the polarisation's sign, as they do in iron.", "In our tests r²SCAN made most magnetic metals' net moments too large, a few by over half. A weak moment can be several times too large, and even a large one may not be real."], "caution": "Some of these results are doubtful; see the notes after them.", "structure": {"cell": {"a": 8.976, "b": 5.555, "c": 9.435}, "sites": [["Ni", "2a", 0, 0, 0], ["Pd", "2b", 0.5, 0, 0.1403], ["Pd", "2b", 0.5, 0, 0.6407], ["Pd", "4c", 0.2505, 0, 0.3124], ["Pd", "4c", 0.2503, 0, 0.8134], ["Pd", "4d", 0, 0.2505, 0.2494], ["Pd", "4e", 0.5, 0.2498, 0.3925], ["Pd", "8f", 0.2356, 0.2493, 0.5602], ["Ga", "2a", 0, 0, 0.4902]], "relaxed_in": "r²SCAN", "starting_structure": "a calculated one from the Alexandria database"}, "values": {"magnetic_order": "ferromagnetic", "kind_of_order_is_decided_in_this_method": true, "net_moment_μB_per_formula_unit": 4.52, "magnetisation_T": 0.22, "site_moments_μB": {"Ni": 1.18, "Pd1": 0.29, "Pd2": 0.3, "Pd3": 0.26, "Pd4": 0.28, "Pd5": 0.19, "Pd6": 0.34, "Pd7": 0.22}, "spin_polarisation_at_fermi_level_percent": -58, "list_of_orders": [{"order": "parallel spins", "energy_meV_per_magnetic_atom": 0}, {"order": "spins opposed in none of the Ni–Ni pairs at 5.47 Å and half at 8.98 Å", "energy_meV_per_magnetic_atom": 30}, {"order": "spins opposed in none of the Ni–Ni pairs at 5.47 Å and all at 8.98 Å", "energy_meV_per_magnetic_atom": 45}, {"order": "spins opposed in all of the Ni–Ni pairs at 5.47 Å and all at 8.98 Å", "energy_meV_per_magnetic_atom": 50}]}, "ground_state": {"method": "r²SCAN", "program": "dft", "energy_above_hull_meV_per_atom": 36}, "notes_on_the_results": {"notes": ["By their coarse meshes of k-points, the list's energies can be several meV off.", "The polarisation is averaged over about 0.1 eV, and is negative since it favours the minority spin.", "This is the lowest state found from nine collinear starts. The list's distances and energies, per Ni, are from rougher runs with fewer k-points, on the structure relaxed from parallel spins. With the two compared states relaxed and with the full k-points, the best other state of short period (spins opposed in none of the pairs at 5.47 Å and all at 8.98 Å) lies 44 meV per Ni higher. Most of the moment lies outside the spheres of the atoms that count as magnetic, so these energies aren't couplings between those atoms' spins. An order that turns over less often, as with two layers up and two down, or unevenly, as with one spin in four, lies closer to parallel spins, at +30 meV per Ni in the rougher runs, but isn't counted as the best other state. The list leaves out further states, from +64 up."]}}